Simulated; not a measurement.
{"formula": "Cs2PdClF3", "space_group": "Amm2", "property": "electric field gradients and quadrupole couplings", "method": {"name": "r²SCAN", "program": "dft", "known_error": "In our tests on 74 crystals, 83 quadrupole couplings of various elements lay typically 10% from the measured ones, and within 25% four times in five, though small ones can be far off."}, "notes": ["The gradients are for atoms at rest. Vzz is the tensor's principal value of largest size. A coupling is the size of eQVzz/h, for the isotope's tabulated quadrupole moment Q (Stone, IAEA, INDC(NDS)-0833, 2021). A site's number counts its element's sites in the structure's order.", "The remaining notes are on the crystal's structure and ground state.", "In our tests on compounds of Rh, Ir, Pd, Pt or Au with oxygen or a halogen, the gap in r²SCAN was typically 30 to 50% narrower than HSE06's, which may itself be too wide."], "structure": {"cell": {"a": 4.106, "b": 10.323, "c": 8.639}, "sites": [["Cs", "4d", 0, 0.2178, 0], ["Pd", "2b", 0.5, 0, 0.2733], ["Cl", "2b", 0.5, 0, 0.5377], ["F", "2b", 0.5, 0, 0.0415], ["F", "4e", 0.5, 0.1912, 0.2667]], "relaxed_in": "r²SCAN", "starting_structure": "a calculated one from the Open Quantum Materials Database"}, "values": {"sites": {"Cs": {"Vzz_1e21_V_per_m2": 7.14, "asymmetry": 0.34, "isotope": "133Cs", "quadrupole_coupling_size_MHz": 0.592, "highest_NQR_line_MHz": 0.125}, "Pd": {"Vzz_1e21_V_per_m2": null}, "Cl": {"Vzz_1e21_V_per_m2": 18.9, "asymmetry": 0.04, "Vzz_axis": "along c (towards a neighbouring Pd)", "isotope": "35Cl", "quadrupole_coupling_size_MHz": 37.3, "highest_NQR_line_MHz": 18.7}, "F1": {"Vzz_1e21_V_per_m2": 13.3, "asymmetry": 0.09}, "F2": {"Vzz_1e21_V_per_m2": 14.9, "asymmetry": 0.1}}}, "ground_state": {"method": "r²SCAN", "program": "dft", "energy_above_hull_meV_per_atom": 0, "magnetic_order": "none"}, "notes_on_the_results": {"notes": ["In 10²¹ V/m², Vzz comes out as −20.8 (asymmetry 0.28) at Pd. That isn't given as a value, since it's what is left of large parts that cancel, on which our codes have disagreed.", "By Löwdin's projections, Cl's p orbital along the axis of Vzz holds 1.61 electrons, and the two across it 1.89 each on average. These counts move charge from anions to cations, so they compare only between sites with like neighbours, and to about 0.03 electron. In our tests such counts followed large changes of a gradient, but not always those of about 10%."]}, "run_times": {"this_property": ["r²SCAN single point with electric field gradients (7 atoms, 240 k-points): 25 s on 4 vCPUs (Intel Xeon).", "r²SCAN single point (7 atoms, 240 k-points): 17 s on 4 vCPUs (Intel Xeon).", "Together these used 2.8 vCPU-minutes."]}}